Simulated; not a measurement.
{"formula": "HfPd2Al5", "space_group": "I4/mmm", "property": "Bader charges", "method": {"name": "r²SCAN, with Bader's analysis of the density", "program": "our DFT code", "known_error": "In our tests on over 100 crystals, our DFT code's and VASP's mean charges of an element differed by 0.01 e in the median, and by about 0.3 e at most, in perchlorates, where our DFT code's match a calculation with all the electrons."}, "notes": ["Sites are numbered by element in the order of the structure's list, and are given only where an element's atoms differ by 0.05 e or more.", "A Bader charge is not an oxidation state: in a salt it's usually smaller, and in an alloy it also counts how the atoms share the space.", "Our own script averages the atoms' charges, and gives any maximum of the density on a bond between two like atoms of a non-metal or metalloid to those atoms.", "Electrons between the atoms, as in an electride, count as an atom's unless the density has a maximum there.", "The values leave out spin–orbit coupling."], "values": {"mean_charges_e": {"Hf": 0.72, "Pd": -1.99, "Al": 0.65}, "charges_of_unlike_sites_e": {"Al1": -0.2, "Al2": 0.87}, "mean_basin_volumes_Å3": {"Hf": 17.2, "Pd": 22.5, "Al": 12.5}}, "structure": {"cell": {"a": 4.075, "c": 15.003}, "sites": [["Hf", "2a", 0, 0, 0], ["Pd", "4e", 0, 0, 0.2387], ["Al", "2b", 0, 0, 0.5], ["Al", "8g", 0, 0.5, 0.1378]], "relaxed_in": "r²SCAN", "starting_structure": "a calculated one, made by putting other elements into a structure from the Materials Project or the Crystallography Open Database and relaxing it with the learned potential PET-OMat"}, "ground_state": {"method": "r²SCAN", "program": "our DFT code", "energy_above_hull_meV_per_atom": 8, "magnetic_order": "none"}, "run_times": {"this_property": ["Our DFT code, r²SCAN single point with Bader charges (8 atoms, 800 k-points): 26 s on 4 vCPUs (AMD EPYC)."]}}